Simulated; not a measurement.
{"formula": "SrNiGe2", "space_group": "R-3m", "property": "Bader charges", "method": {"name": "r²SCAN, with Bader's analysis of the density", "program": "our DFT code", "known_error": "In our tests on over 100 crystals, our DFT code's and VASP's mean charges of an element differed by 0.01 e in the median, and by about 0.3 e at most, in perchlorates, where our DFT code's match a calculation with all the electrons."}, "notes": ["A Bader charge is not an oxidation state: in a salt it's usually smaller, and in an alloy it also counts how the atoms share the space.", "Our own script averages the atoms' charges, and gives any maximum of the density on a bond between two like atoms of a non-metal or metalloid to those atoms.", "Electrons between the atoms, as in an electride, count as an atom's unless the density has a maximum there."], "values": {"mean_charges_e": {"Sr": 1.33, "Ni": -0.39, "Ge": -0.47}, "mean_basin_volumes_Å3": {"Sr": 19.6, "Ni": 15.9, "Ge": 22.7}}, "structure": {"cell": {"a": 4.032, "c": 17.232}, "sites": [["Sr", "3a", 0, 0, 0], ["Ni", "3b", 0, 0, 0.5], ["Ge", "6c", 0, 0, 0.2097]], "relaxed_in": "r²SCAN", "starting_structure": "a calculated one from the Alexandria database"}, "ground_state": {"method": "r²SCAN", "program": "our DFT code", "energy_above_hull_meV_per_atom": 16, "magnetic_order": "none"}, "notes_on_the_results": {"notes": ["The remaining notes are on the crystal's structure and ground state.", "The crystal lies 16 meV per atom above another structure of this formula, one from the Materials Project in space group Cmcm."]}, "run_times": {"this_property": ["Our DFT code, r²SCAN single point with Bader charges (4 atoms, 2,916 k-points): 23 s on 4 vCPUs (AMD EPYC)."]}}